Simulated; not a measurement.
{"formula": "Sr2CaO3", "space_group": "Fddd", "property": "lattice thermal conductivity", "of": {"temperature_K": 600}, "method": {"name": "the phonons' Boltzmann equation with three-phonon, four-phonon and isotope scattering, and wave-like tunnelling between branches, on forces from r²SCAN", "program": "The DFT code, phono3py 4.13 and FourPhonon 1.3, with our own scripts for the force constants", "known_error": "In our test of r²SCAN near 300 K on 7 crystals with such strongly damped phonons, it was typically a factor of 1.4 from the measured value, and mostly too low."}, "notes": ["Sr and Ca are ordered here on sites with like surroundings, over which a real sample may mix them at random. The conductivity is the ordered model's. Scattering by disorder is left out, so the disordered alloy's may be several times lower, above all where it mixes unlike masses.", "The conductivity is a mean over directions, for the perfect lattice as it is at 0 K, whether or not that survives to this temperature.", "The force constants were fitted to the forces in 58 randomly displaced supercells, with Born charges found by perturbation theory with r²SCAN.", "The strongest bonds set the cubic forces' share, which says little of a loosely held atom.", "The carriers' medians are weighted by the heat that each mode carries, and that of the free path needn't be the product of the other two. These medians follow whichever modes still carry the heat, so more scattering can raise them.", "Branches are counted from the lowest at each wavevector.", "The phonons' mesh has 300 wavevectors, and a listed mode's share of the heat is that of all its equivalent wavevectors together. The modes nearest Γ also stand for the longer waves that the mesh misses, so their shares, and those of the lowest frequencies, depend on the mesh.", "Tunnelling between branches is in the conductivity, and is left out of the shares of the heat and of the medians.", "The grains' walls are taken to scatter every phonon. The values by axis within one grain have the bulk crystal's tunnelling.", "This cell is nearly made up of copies of a smaller one, whose branches it folds together, so tunnelling's share isn't settled. In our test, on structures that a learned potential relaxed and with its forces, practically pure MgO, Si and AlN in cells of 16 to 64 atoms got 11 to 25% less conductivity than in their own cells, and up to 22% of it counted as tunnelling, against under 1%.", "An element's sites are numbered in the order in which the structure lists them.", "Wavevectors q are in the reciprocal axes of the conventional cell.", "The remaining notes are on the crystal's structure and ground state.", "The gap in r²SCAN is typically 20 to 30% too narrow, by our tests."], "caution": "Some of these results are doubtful; see the notes after them.", "structure": {"origin_choice": 2, "cell": {"a": 7.134, "b": 10.085, "c": 21.387}, "sites": [["Sr", "16g", 0.125, 0.125, 0.041], ["Sr", "16g", 0.125, 0.125, 0.3761], ["Ca", "16g", 0.125, 0.125, 0.5419], ["O", "16e", 0.386, 0.125, 0.125], ["O", "32h", 0.1197, 0.3693, 0.7109]], "relaxed_in": "r²SCAN", "starting_structure": "a calculated one from the Alexandria database"}, "values": {"conductivity_W_per_m_K": 3.1, "conductivity_by_axis_W_per_m_K": {"a": 3.1, "b": 3.3, "c": 3.0}, "isotopically_pure_conductivity_W_per_m_K": 3.1, "conductivity_in_100_nm_grains_W_per_m_K": 2.2, "conductivity_by_axis_within_one_100_nm_grain_W_per_m_K": {"a": 2.3, "b": 2.2, "c": 2.0}, "frequency_below_which_heat_is_carried_in_100_nm_grains_cm-1": {"50%": 71, "90%": 163}, "percent_of_heat_by_the_lowest_three_branches_in_100_nm_grains": 68, "lattice_thermal_diffusivity_mm2_per_s": 1.3, "isochoric_heat_capacity_MJ_per_m3_K": 2.5, "heat_carriers": {"median_free_path_nm": 35, "median_speed_km_per_s": 3.5, "median_lifetime_ps": 9.1, "percent_of_heat_capacity_that_carries_half_the_heat": 0.3}, "frequency_below_which_heat_is_carried_cm-1": {"50%": 51, "90%": 121}, "percent_of_heat_by_frequency_cm-1": {"0 to 20": 7, "20 to 40": 30, "40 to 60": 19, "60 to 80": 19, "80 to 100": 10, "100 to 120": 4, "120 to 140": 2, "140 to 160": 2, "160 to 180": 1, "180 to 200": 1, "over 200": 5}, "percent_of_heat_by_branch": {"1": 40, "2": 23, "3": 16, "4": 3, "5": 5, "6": 1, "7 to 72": 11}, "modes_that_carry_the_most_heat": [{"branch": 1, "at": "q = (0, 0, 1/3)", "equivalent_wavevectors": 2, "frequency_cm-1": 19, "speed_km_per_s": 3.6, "lifetime_ps": 160, "percent_of_heat": 7.0}, {"branch": 2, "at": "q = (0, 1/5, 0)", "equivalent_wavevectors": 2, "frequency_cm-1": 24, "speed_km_per_s": 3.6, "lifetime_ps": 110, "percent_of_heat": 6.5}, {"branch": 1, "at": "q = (0, 1/5, 0)", "equivalent_wavevectors": 2, "frequency_cm-1": 24, "speed_km_per_s": 3.5, "lifetime_ps": 100, "percent_of_heat": 5.8}, {"branch": 1, "at": "q = (1/5, 0, 1/3)", "equivalent_wavevectors": 4, "frequency_cm-1": 38, "speed_km_per_s": 3.5, "lifetime_ps": 45, "percent_of_heat": 5.7}, {"branch": 1, "at": "q = (1/5, 0, 0)", "equivalent_wavevectors": 2, "frequency_cm-1": 34, "speed_km_per_s": 3.6, "lifetime_ps": 52, "percent_of_heat": 4.7}, {"branch": 3, "at": "q = (0, 0, 1/3)", "equivalent_wavevectors": 2, "frequency_cm-1": 33, "speed_km_per_s": 6.2, "lifetime_ps": 18, "percent_of_heat": 2.3}, {"branch": 3, "at": "q = (1/5, 1/5, 0)", "equivalent_wavevectors": 4, "frequency_cm-1": 71, "speed_km_per_s": 6.0, "lifetime_ps": 6.2, "percent_of_heat": 2.2}, {"branch": 1, "at": "q = (1/5, 1/5, 1/3)", "equivalent_wavevectors": 8, "frequency_cm-1": 46, "speed_km_per_s": 3.5, "lifetime_ps": 11, "percent_of_heat": 2.2}], "heat_capacity_weighted_anharmonic_linewidth_percent_of_frequency": 6.9, "cubic_forces_at_classical_thermal_displacements_percent_of_harmonic": 21, "four_phonon_percent_of_heat_carrying_phonons_scattering": 12, "tunnelling_percent_of_conductivity": null}, "ground_state": {"method": "r²SCAN", "program": "dft", "energy_above_hull_meV_per_atom": 26, "magnetic_order": "none"}, "notes_on_the_results": {"notes": ["The conductivity would be 11% higher without four-phonon scattering, and 2% higher in the relaxation-time approximation.", "Our own correction for the longest sound waves, which phono3py's mesh samples poorly, gives 14% of the conductivity.", "Tunnelling isn't calculated again for the mean values without four-phonon scattering, with one isotope of each element and in grains, but is held at 0.63 W/(m K).", "By the fitted force constants, the lowest optical mode at Γ is 93 cm⁻¹, moving the atoms mostly along a, with 91% of its kinetic energy on Sr (82% on Sr2); and the lowest mode of the waves that double the cell, at the zone-boundary point q = (0, 0, 1), is 56 cm⁻¹, moving the atoms mostly along b, with 72% of its kinetic energy on Sr (37% on Sr1 and 35% on Sr2), 15% on O and 13% on Ca.", "At 600 K its phonons are strongly damped. Heat then also shifts their frequencies, which is left out, and can change the value by a third or more.", "A separate calculation of its harmonic spectrum, by frozen waves, found no imaginary mode at its own wavevectors."]}, "run_times": {"this_property": ["Drawing of randomly displaced supercells: 2 s on 4 vCPUs (Intel Xeon).", "r²SCAN single point, 56 runs: from 9 s (72 atoms, 4 k-points) to 45 s (120 atoms, 6 k-points) on 16 vCPUs (AMD EPYC), summing to 16 min.", "r²SCAN single point, 6 runs (72 atoms, 2 k-points): 15 to 18 s each on 4 vCPUs (AMD EPYC), summing to 97 s.", "r²SCAN DFPT permittivity and Born charges with their ground state (24 atoms, 32 k-points, further k-points of its own for the field's response): 22 s on 16 vCPUs (AMD EPYC).", "phono3py and FourPhonon, phonon Boltzmann transport with three-phonon scattering and randomly sampled four-phonon processes, after a fit of force constants to given forces (24 atoms, 300 three-phonon q-points): 5.3 min on 16 vCPUs (Intel Xeon).", "Together these used 5.9 vCPU-hours."]}}